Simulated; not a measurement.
{"material": "amorphous Y₀.₉Ge₀.₁O₁.₅₅ on GaN", "family": "amorphous insulators on GaN and silicon carbide", "design": {"channel": "GaN", "host": "Y", "guest": "Ge", "share": 0.1, "nitrogen": 0}, "what": "one periodic stack of partly crystallised Y₀.₉Ge₀.₁O₁.₅₅ and GaN(0001), with two interfaces", "formula": "Ga120Y36Ge4H18N120O71", "method": "Quenched from the melt with the learned potential PET-MAD, and partly relaxed in r²SCAN with the channel's inner planes held. The barriers use this stack's line-up, HSE06 edges for the channel, and dielectric-dependent PBE0 edges for the vibrating glass. The channel is two mirrored halves, whose backs are capped with hydrogen and face each other across a gap.", "check_against_measurements": {"summary": "Barriers for holes were compared with 18 photoemission values from three groups, mostly of simple oxides on GaN. A change of insulator within one group's values was 0.63 eV off, against 1.03 eV for predicting no change, but among the metal oxides alone it was hardly better than predicting no change. Barriers for electrons failed the same check (1.6 eV off, no better than no change), and oxynitrides, the interface's own dipole and the other properties are unchecked.", "properties": {"barrier for holes": {"bar": "missed, with an error in a change of 0.63 eV, where 0.5 was allowed and predicting no change gives 1.03", "least_change_taken_as_resolved": "0.65 eV"}}, "failed": {"barrier for electrons": "an error in a change of 1.63 eV, against a bar of 0.50 and 1.60 for predicting no change"}}, "known_limit": "Against 12 measured cases on GaN and SiC, ten of this method's conduction edges were within about 0.8 eV, as often high as low. MgO's was about 3 eV too low, and that of an oxide of Al and Ti 1.5 eV too high. So a change in the barrier for electrons between insulators was no better than predicting none.", "caveats": ["By our own rule, a cell is partly crystallised if its cations' strongest Bragg peak is over half a perfect crystal's. Glassy ones have 0.15 to 0.4 of it, and some lie between.", "The hybrid's gaps of these glasses can miss those of real films by about 2 eV either way. Silica's is 9.9 eV against a measured 8.9 (Afanas'ev and Stesmans, 2000), and MgO's barriers on GaN are 2.3 eV for holes and 0.1 for electrons, against a measured 1.2 and 2.8 (Supardan and colleagues, 2019)."], "quench_ps": 13.8, "partly_crystallised": true, "strongest_bragg_peak_of_the_cations": 0.502, "barriers_ev": {"electrons": 1.542, "holes": 0.973}, "r2scan_gap_at_one_k_point_ev": 2.369, "largest_force_left_ev_angstrom": 0.053, "structure_from_learned_potential": {"lattice_angstrom": [[9.567, 5.524, 0.0], [-9.567, 5.524, 0.0], [0.0, 0.0, 45.485]], "sites_fractional": [["Ga", 0.9987, 0.497, 0.6173], ["Ga", 0.169, 0.8316, 0.6158], ["Ga", 0.9938, 0.9941, 0.6172], ["Ga", 0.1628, 0.3269, 0.6173], ["Ga", 0.3343, 0.6625, 0.6187], ["Ga", 0.3296, 0.1641, 0.6173], ["Ga", 0.5013, 0.4963, 0.6079], ["Ga", 0.6605, 0.8235, 0.617], ["Ga", 0.4991, 0.9938, 0.6171], ["Ga", 0.6685, 0.3316, 0.6163], ["Ga", 0.8396, 0.6661, 0.6187], ["Ga", 0.8325, 0.1637, 0.6177], ["N", 0.1672, 0.6611, 0.6033], ["N", 0.3356, 0.0019, 0.6028], ["N", 0.1633, 0.162, 0.6033], ["N", 0.3316, 0.4942, 0.6031], ["N", 0.4972, 0.8269, 0.6024], ["N", 0.4984, 0.3277, 0.602], ["N", 0.6708, 0.6622, 0.6022], ["N", 0.8265, 0.9948, 0.6032], ["N", 0.6666, 0.163, 0.6032], ["N", 0.8345, 0.4987, 0.6027], ["N", 0.0011, 0.8315, 0.6023], ["N", 0.9988, 0.3299, 0.6029], ["Ga", 0.1666, 0.6657, 0.5602], ["Ga", 0.3338, 0.0002, 0.5599], ["Ga", 0.166, 0.1657, 0.5601], ["Ga", 0.3308, 0.4997, 0.5591], ["Ga", 0.4995, 0.8326, 0.5599], ["Ga", 0.4998, 0.3302, 0.5586], ["Ga", 0.67, 0.6687, 0.5589], ["Ga", 0.8326, 0.9998, 0.5602], ["Ga", 0.6669, 0.1656, 0.5602], ["Ga", 0.834, 0.5005, 0.56], ["Ga", 0.0002, 0.8332, 0.5599], ["Ga", 0.9992, 0.3328, 0.56], ["N", 0.0, 0.5, 0.5457], ["N", 0.1667, 0.8333, 0.5457], ["N", 0.0, 0.0, 0.5457], ["N", 0.1667, 0.3333, 0.5457], ["N", 0.3333, 0.6667, 0.5457], ["N", 0.3333, 0.1667, 0.5457], ["N", 0.5, 0.5, 0.5457], ["N", 0.6667, 0.8333, 0.5457], ["N", 0.5, 0.0, 0.5457], ["N", 0.6667, 0.3333, 0.5457], ["N", 0.8333, 0.6667, 0.5457], ["N", 0.8333, 0.1667, 0.5457], ["Ga", 0.0, 0.5, 0.5027], ["Ga", 0.1667, 0.8333, 0.5027], ["Ga", 0.0, 0.0, 0.5027], ["Ga", 0.1667, 0.3333, 0.5027], ["Ga", 0.3333, 0.6667, 0.5027], ["Ga", 0.3333, 0.1667, 0.5027], ["Ga", 0.5, 0.5, 0.5027], ["Ga", 0.6667, 0.8333, 0.5027], ["Ga", 0.5, 0.0, 0.5027], ["Ga", 0.6667, 0.3333, 0.5027], ["Ga", 0.8333, 0.6667, 0.5027], ["Ga", 0.8333, 0.1667, 0.5027], ["N", 0.1667, 0.6667, 0.4886], ["N", 0.3333, 1.0, 0.4886], ["N", 0.1667, 0.1667, 0.4886], ["N", 0.3333, 0.5, 0.4886], ["N", 0.5, 0.8333, 0.4886], ["N", 0.5, 0.3333, 0.4886], ["N", 0.6667, 0.6667, 0.4886], ["N", 0.8333, 1.0, 0.4886], ["N", 0.6667, 0.1667, 0.4886], ["N", 0.8333, 0.5, 0.4886], ["N", 0.0, 0.8333, 0.4886], ["N", 1.0, 0.3333, 0.4886], ["Ga", 0.1667, 0.6667, 0.4456], ["Ga", 0.3333, 1.0, 0.4456], ["Ga", 0.1667, 0.1667, 0.4456], ["Ga", 0.3333, 0.5, 0.4456], ["Ga", 0.5, 0.8333, 0.4456], ["Ga", 0.5, 0.3333, 0.4456], ["Ga", 0.6667, 0.6667, 0.4456], ["Ga", 0.8333, 1.0, 0.4456], ["Ga", 0.6667, 0.1667, 0.4456], ["Ga", 0.8333, 0.5, 0.4456], ["Ga", 0.0, 0.8333, 0.4456], ["Ga", 1.0, 0.3333, 0.4456], ["N", 0.0, 0.5, 0.4315], ["N", 0.1667, 0.8333, 0.4315], ["N", 0.0, 0.0, 0.4315], ["N", 0.1667, 0.3333, 0.4315], ["N", 0.3333, 0.6667, 0.4315], ["N", 0.3333, 0.1667, 0.4315], ["N", 0.5, 0.5, 0.4315], ["N", 0.6667, 0.8333, 0.4315], ["N", 0.5, 0.0, 0.4315], ["N", 0.6667, 0.3333, 0.4315], ["N", 0.8333, 0.6667, 0.4315], ["N", 0.8333, 0.1667, 0.4315], ["Ga", 0.0, 0.5, 0.3885], ["Ga", 0.1667, 0.8333, 0.3885], ["Ga", 0.0, 0.0, 0.3885], ["Ga", 0.1667, 0.3333, 0.3885], ["Ga", 0.3333, 0.6667, 0.3885], ["Ga", 0.3333, 0.1667, 0.3885], ["Ga", 0.5, 0.5, 0.3885], ["Ga", 0.6667, 0.8333, 0.3885], ["Ga", 0.5, 0.0, 0.3885], ["Ga", 0.6667, 0.3333, 0.3885], ["Ga", 0.8333, 0.6667, 0.3885], ["Ga", 0.8333, 0.1667, 0.3885], ["N", 0.1667, 0.6667, 0.3744], ["N", 0.3333, 1.0, 0.3744], ["N", 0.1667, 0.1667, 0.3744], ["N", 0.3333, 0.5, 0.3744], ["N", 0.5, 0.8333, 0.3744], ["N", 0.5, 0.3333, 0.3744], ["N", 0.6667, 0.6667, 0.3744], ["N", 0.8333, 1.0, 0.3744], ["N", 0.6667, 0.1667, 0.3744], ["N", 0.8333, 0.5, 0.3744], ["N", 0.0, 0.8333, 0.3744], ["N", 1.0, 0.3333, 0.3744], ["H", 0.3333, 1.0, 0.352], ["H", 0.1667, 0.1667, 0.352], ["H", 0.3333, 0.5, 0.352], ["H", 0.5, 0.8333, 0.352], ["H", 0.6667, 0.6667, 0.352], ["H", 0.6667, 0.1667, 0.352], ["H", 0.8333, 0.5, 0.352], ["H", 0.0, 0.8333, 0.352], ["H", 1.0, 0.3333, 0.352], ["Ga", 0.0153, 0.5085, 0.0025], ["Ga", 0.1736, 0.8389, 0.9981], ["Ga", 0.9981, 0.0065, 0.9974], ["Ga", 0.172, 0.3375, 0.0019], ["Ga", 0.342, 0.6739, 0.0013], ["Ga", 0.3284, 0.1632, 0.9987], ["Ga", 0.4989, 0.4998, 0.0012], ["Ga", 0.6702, 0.8366, 0.0004], ["Ga", 0.5131, 0.0046, 0.9994], ["Ga", 0.6596, 0.33, 0.0017], ["Ga", 0.8379, 0.6668, 0.9988], ["Ga", 0.839, 0.1839, 0.0001], ["N", 0.1754, 0.6768, 0.0149], ["N", 0.3412, 0.0031, 0.0129], ["N", 0.1649, 0.1668, 0.0138], ["N", 0.3361, 0.5045, 0.0154], ["N", 0.5059, 0.8367, 0.015], ["N", 0.4942, 0.331, 0.0148], ["N", 0.6716, 0.6678, 0.0136], ["N", 0.8351, 0.0096, 0.0131], ["N", 0.67, 0.1713, 0.0155], ["N", 0.8383, 0.5, 0.0126], ["N", 0.0028, 0.8384, 0.0119], ["N", 0.0076, 0.3399, 0.0156], ["Ga", 0.1684, 0.669, 0.0575], ["Ga", 0.3347, 0.0005, 0.0562], ["Ga", 0.1664, 0.166, 0.0568], ["Ga", 0.3338, 0.5007, 0.0577], ["Ga", 0.5009, 0.8341, 0.0574], ["Ga", 0.4984, 0.3324, 0.0573], ["Ga", 0.6675, 0.6669, 0.0568], ["Ga", 0.8341, 0.0016, 0.0564], ["Ga", 0.6669, 0.1666, 0.0576], ["Ga", 0.8338, 0.5001, 0.0567], ["Ga", 0.0008, 0.8345, 0.0559], ["Ga", 0.0006, 0.3335, 0.0579], ["N", 0.0, 0.5, 0.0712], ["N", 0.1667, 0.8333, 0.0712], ["N", 0.0, 0.0, 0.0712], ["N", 0.1667, 0.3333, 0.0712], ["N", 0.3333, 0.6667, 0.0712], ["N", 0.3333, 0.1667, 0.0712], ["N", 0.5, 0.5, 0.0712], ["N", 0.6667, 0.8333, 0.0712], ["N", 0.5, 0.0, 0.0712], ["N", 0.6667, 0.3333, 0.0712], ["N", 0.8333, 0.6667, 0.0712], ["N", 0.8333, 0.1667, 0.0712], ["Ga", 0.0, 0.5, 0.1142], ["Ga", 0.1667, 0.8333, 0.1142], ["Ga", 0.0, 0.0, 0.1142], ["Ga", 0.1667, 0.3333, 0.1142], ["Ga", 0.3333, 0.6667, 0.1142], ["Ga", 0.3333, 0.1667, 0.1142], ["Ga", 0.5, 0.5, 0.1142], ["Ga", 0.6667, 0.8333, 0.1142], ["Ga", 0.5, 0.0, 0.1142], ["Ga", 0.6667, 0.3333, 0.1142], ["Ga", 0.8333, 0.6667, 0.1142], ["Ga", 0.8333, 0.1667, 0.1142], ["N", 0.1667, 0.6667, 0.1283], ["N", 0.3333, 1.0, 0.1283], ["N", 0.1667, 0.1667, 0.1283], ["N", 0.3333, 0.5, 0.1283], ["N", 0.5, 0.8333, 0.1283], ["N", 0.5, 0.3333, 0.1283], ["N", 0.6667, 0.6667, 0.1283], ["N", 0.8333, 1.0, 0.1283], ["N", 0.6667, 0.1667, 0.1283], ["N", 0.8333, 0.5, 0.1283], ["N", 0.0, 0.8333, 0.1283], ["N", 1.0, 0.3333, 0.1283], ["Ga", 0.1667, 0.6667, 0.1713], ["Ga", 0.3333, 1.0, 0.1713], ["Ga", 0.1667, 0.1667, 0.1713], ["Ga", 0.3333, 0.5, 0.1713], ["Ga", 0.5, 0.8333, 0.1713], ["Ga", 0.5, 0.3333, 0.1713], ["Ga", 0.6667, 0.6667, 0.1713], ["Ga", 0.8333, 1.0, 0.1713], ["Ga", 0.6667, 0.1667, 0.1713], ["Ga", 0.8333, 0.5, 0.1713], ["Ga", 0.0, 0.8333, 0.1713], ["Ga", 1.0, 0.3333, 0.1713], ["N", 0.0, 0.5, 0.1854], ["N", 0.1667, 0.8333, 0.1854], ["N", 0.0, 0.0, 0.1854], ["N", 0.1667, 0.3333, 0.1854], ["N", 0.3333, 0.6667, 0.1854], ["N", 0.3333, 0.1667, 0.1854], ["N", 0.5, 0.5, 0.1854], ["N", 0.6667, 0.8333, 0.1854], ["N", 0.5, 0.0, 0.1854], ["N", 0.6667, 0.3333, 0.1854], ["N", 0.8333, 0.6667, 0.1854], ["N", 0.8333, 0.1667, 0.1854], ["Ga", 0.0, 0.5, 0.2284], ["Ga", 0.1667, 0.8333, 0.2284], ["Ga", 0.0, 0.0, 0.2284], ["Ga", 0.1667, 0.3333, 0.2284], ["Ga", 0.3333, 0.6667, 0.2284], ["Ga", 0.3333, 0.1667, 0.2284], ["Ga", 0.5, 0.5, 0.2284], ["Ga", 0.6667, 0.8333, 0.2284], ["Ga", 0.5, 0.0, 0.2284], ["Ga", 0.6667, 0.3333, 0.2284], ["Ga", 0.8333, 0.6667, 0.2284], ["Ga", 0.8333, 0.1667, 0.2284], ["N", 0.1667, 0.6667, 0.2425], ["N", 0.3333, 1.0, 0.2425], ["N", 0.1667, 0.1667, 0.2425], ["N", 0.3333, 0.5, 0.2425], ["N", 0.5, 0.8333, 0.2425], ["N", 0.5, 0.3333, 0.2425], ["N", 0.6667, 0.6667, 0.2425], ["N", 0.8333, 1.0, 0.2425], ["N", 0.6667, 0.1667, 0.2425], ["N", 0.8333, 0.5, 0.2425], ["N", 0.0, 0.8333, 0.2425], ["N", 1.0, 0.3333, 0.2425], ["H", 0.3333, 1.0, 0.2649], ["H", 0.1667, 0.1667, 0.2649], ["H", 0.3333, 0.5, 0.2649], ["H", 0.5, 0.8333, 0.2649], ["H", 0.6667, 0.6667, 0.2649], ["H", 0.6667, 0.1667, 0.2649], ["H", 0.8333, 0.5, 0.2649], ["H", 0.0, 0.8333, 0.2649], ["H", 1.0, 0.3333, 0.2649], ["O", 0.3762, 0.1188, 0.8368], ["O", 0.345, 0.669, 0.9604], ["Y", 0.5074, 0.296, 0.8674], ["O", 0.5261, 0.7397, 0.7884], ["Y", 0.4707, 0.3132, 0.9349], ["O", 0.64, 0.3233, 0.9617], ["Y", 0.3229, 0.0142, 0.7462], ["Y", 0.7648, 0.6949, 0.7408], ["Y", 0.2192, 0.9403, 0.8645], ["O", 0.9662, 0.9745, 0.6564], ["O", 0.8939, 0.8709, 0.7146], ["Ge", 0.2804, 0.2306, 0.6905], ["O", 0.9832, 0.4686, 0.6584], ["O", 0.851, 0.1729, 0.66], ["O", 0.1823, 0.7517, 0.8402], ["Y", 0.5091, 0.8464, 0.7468], ["Y", 0.8079, 0.2303, 0.7447], ["O", 0.7429, 0.5855, 0.838], ["O", 0.3014, 0.6542, 0.7239], ["Y", 0.2114, 0.4329, 0.7428], ["O", 0.6337, 0.4807, 0.905], ["Y", 0.3134, 0.7201, 0.8097], ["O", 0.4681, 0.9779, 0.7168], ["O", 0.6926, 0.8203, 0.8462], ["O", 0.4325, 0.4013, 0.8368], ["O", 0.3264, 0.3184, 0.8983], ["Y", 0.0144, 0.8508, 0.9321], ["O", 0.0194, 0.245, 0.7641], ["O", 0.1469, 0.3204, 0.6582], ["O", 0.6783, 0.0281, 0.8945], ["Y", 0.8426, 0.4272, 0.9428], ["O", 0.0414, 0.7433, 0.8936], ["O", 0.8107, 0.059, 0.7247], ["O", 0.2988, 0.1471, 0.9584], ["Y", 0.5204, 0.8512, 0.8693], ["O", 0.8138, 0.7961, 0.9028], ["O", 0.8865, 0.4508, 0.8969], ["O", 0.6609, 0.3339, 0.6559], ["O", 0.1492, 0.2551, 0.8286], ["Ge", 0.0095, 0.8784, 0.7978], ["O", 0.1849, 0.8361, 0.6555], ["O", 0.3832, 0.6298, 0.8481], ["O", 0.3146, 0.841, 0.771], ["O", 0.1455, 0.0165, 0.7767], ["O", 0.6856, 0.2929, 0.8455], ["Y", 0.822, 0.6129, 0.8808], ["Y", 0.6588, 0.6576, 0.9371], ["O", 0.8648, 0.6675, 0.6585], ["Y", 0.2575, 0.4083, 0.8634], ["O", 0.3448, 0.1921, 0.6583], ["Y", 0.5367, 0.1588, 0.6846], ["Y", 0.7883, 0.9518, 0.684], ["O", 0.1786, 0.3585, 0.9608], ["O", 0.1037, 0.0133, 0.8963], ["O", 0.6483, 0.0462, 0.7738], ["Y", 0.1137, 0.6734, 0.748], ["Y", 0.033, 0.854, 0.6834], ["O", 0.6417, 0.7793, 0.6562], ["Y", 0.9896, 0.0543, 0.7441], ["Ge", 0.0046, 0.3307, 0.6731], ["O", 0.9554, 0.1612, 0.9], ["Y", 0.323, 0.8065, 0.6843], ["O", 0.6813, 0.8354, 0.9601], ["Y", 0.8379, 0.2508, 0.8721], ["Y", 0.7139, 0.9431, 0.8062], ["O", 0.8404, 0.6505, 0.9568], ["Y", 0.1332, 0.6193, 0.8797], ["Y", 0.5734, 0.1412, 0.8092], ["O", 0.3924, 0.1918, 0.7136], ["O", 0.182, 0.8486, 0.9577], ["Y", 0.1369, 0.1918, 0.9256], ["O", 0.4631, 0.1951, 0.776], ["O", 0.6876, 0.2993, 0.7184], ["O", 0.0118, 0.3609, 0.711], ["O", 0.3428, 0.3719, 0.7673], ["O", 0.6329, 0.531, 0.7087], ["O", 0.4929, 0.4919, 0.9611], ["Y", 0.5681, 0.6101, 0.8203], ["O", 0.4462, 0.1427, 0.9031], ["O", 0.9874, 0.717, 0.7859], ["Y", 0.5174, 0.3704, 0.744], ["O", 0.8631, 0.8837, 0.7813], ["O", 0.3339, 0.8366, 0.8928], ["O", 0.1804, 0.8457, 0.7165], ["O", 0.0506, 0.4242, 0.8522], ["Y", 0.8034, 0.4897, 0.6883], ["Y", 0.2985, 0.2257, 0.8045], ["O", 0.3359, 0.3988, 0.7043], ["O", 0.848, 0.2332, 0.9605], ["O", 0.0543, 0.526, 0.9609], ["O", 0.4974, 0.9808, 0.6571], ["O", 0.6116, 0.7665, 0.7187], ["O", 0.8497, 0.1229, 0.8349], ["O", 0.1261, 0.1059, 0.706], ["O", 0.3455, 0.6495, 0.6586], ["O", 0.9138, 0.6195, 0.7264], ["O", 0.1531, 0.5346, 0.7811], ["Ge", 0.2032, 0.519, 0.9466], ["O", 0.0284, 0.9194, 0.8352], ["Y", 0.9066, 0.9798, 0.869], ["Y", 0.0123, 0.3211, 0.8083], ["Y", 0.7654, 0.0369, 0.9375], ["O", 0.5527, 0.0048, 0.9599], ["O", 0.2046, 0.5029, 0.9088], ["O", 0.5138, 0.9353, 0.8283], ["Y", 0.8145, 0.5121, 0.803], ["Y", 0.3817, 0.9646, 0.9324], ["Y", 0.4954, 0.6128, 0.6868], ["O", 0.8188, 0.3288, 0.789], ["O", 0.9847, 0.0171, 0.9565], ["O", 0.6614, 0.5343, 0.7778]]}, "structure_after_r2scan": {"lattice_angstrom": [[9.567, 5.524, 0.0], [-9.567, 5.524, 0.0], [0.0, 0.0, 45.485]], "sites_fractional": [["Ga", 0.9983, 0.4988, 0.6165], ["Ga", 0.1676, 0.8317, 0.6162], ["Ga", 0.9963, 0.9944, 0.6185], ["Ga", 0.1625, 0.3298, 0.6174], ["Ga", 0.3351, 0.6651, 0.6188], ["Ga", 0.3268, 0.1675, 0.6178], ["Ga", 0.5001, 0.4968, 0.6081], ["Ga", 0.6621, 0.8284, 0.6174], ["Ga", 0.4976, 0.9968, 0.6175], ["Ga", 0.6669, 0.3308, 0.6167], ["Ga", 0.8357, 0.6636, 0.6184], ["Ga", 0.8333, 0.1656, 0.6174], ["N", 0.1681, 0.663, 0.603], ["N", 0.3329, 0.0041, 0.6031], ["N", 0.1613, 0.1642, 0.6033], ["N", 0.3309, 0.4959, 0.603], ["N", 0.498, 0.8306, 0.6026], ["N", 0.4973, 0.3282, 0.6021], ["N", 0.6686, 0.6643, 0.6025], ["N", 0.8302, 0.9971, 0.6037], ["N", 0.6667, 0.1636, 0.6032], ["N", 0.8321, 0.4974, 0.6024], ["N", 0.9991, 0.8306, 0.6027], ["N", 0.9989, 0.3315, 0.6026], ["Ga", 0.1669, 0.6662, 0.5602], ["Ga", 0.3334, 0.0006, 0.5603], ["Ga", 0.1655, 0.1658, 0.5603], ["Ga", 0.3306, 0.4999, 0.5593], ["Ga", 0.4997, 0.8333, 0.5602], ["Ga", 0.4996, 0.3302, 0.5589], ["Ga", 0.6698, 0.669, 0.5591], ["Ga", 0.8334, 0.0001, 0.5606], ["Ga", 0.6669, 0.1656, 0.5603], ["Ga", 0.8335, 0.5002, 0.5599], ["Ga", 0.0, 0.8333, 0.5602], ["Ga", 0.9993, 0.333, 0.5599], ["N", 0.0, 0.5, 0.5457], ["N", 0.1667, 0.8333, 0.5457], ["N", 0.0, 0.0, 0.5457], ["N", 0.1667, 0.3333, 0.5457], ["N", 0.3333, 0.6667, 0.5457], ["N", 0.3333, 0.1667, 0.5457], ["N", 0.5, 0.5, 0.5457], ["N", 0.6667, 0.8333, 0.5457], ["N", 0.5, 0.0, 0.5457], ["N", 0.6667, 0.3333, 0.5457], ["N", 0.8333, 0.6667, 0.5457], ["N", 0.8333, 0.1667, 0.5457], ["Ga", 0.0, 0.5, 0.5027], ["Ga", 0.1667, 0.8333, 0.5027], ["Ga", 0.0, 0.0, 0.5027], ["Ga", 0.1667, 0.3333, 0.5027], ["Ga", 0.3333, 0.6667, 0.5027], ["Ga", 0.3333, 0.1667, 0.5027], ["Ga", 0.5, 0.5, 0.5027], ["Ga", 0.6667, 0.8333, 0.5027], ["Ga", 0.5, 0.0, 0.5027], ["Ga", 0.6667, 0.3333, 0.5027], ["Ga", 0.8333, 0.6667, 0.5027], ["Ga", 0.8333, 0.1667, 0.5027], ["N", 0.1667, 0.6667, 0.4886], ["N", 0.3333, 1.0, 0.4886], ["N", 0.1667, 0.1667, 0.4886], ["N", 0.3333, 0.5, 0.4886], ["N", 0.5, 0.8333, 0.4886], ["N", 0.5, 0.3333, 0.4886], ["N", 0.6667, 0.6667, 0.4886], ["N", 0.8333, 1.0, 0.4886], ["N", 0.6667, 0.1667, 0.4886], ["N", 0.8333, 0.5, 0.4886], ["N", 0.0, 0.8333, 0.4886], ["N", 1.0, 0.3333, 0.4886], ["Ga", 0.1667, 0.6667, 0.4456], ["Ga", 0.3333, 1.0, 0.4456], ["Ga", 0.1667, 0.1667, 0.4456], ["Ga", 0.3333, 0.5, 0.4456], ["Ga", 0.5, 0.8333, 0.4456], ["Ga", 0.5, 0.3333, 0.4456], ["Ga", 0.6667, 0.6667, 0.4456], ["Ga", 0.8333, 1.0, 0.4456], ["Ga", 0.6667, 0.1667, 0.4456], ["Ga", 0.8333, 0.5, 0.4456], ["Ga", 0.0, 0.8333, 0.4456], ["Ga", 1.0, 0.3333, 0.4456], ["N", 0.0, 0.5, 0.4315], ["N", 0.1667, 0.8333, 0.4315], ["N", 0.0, 0.0, 0.4315], ["N", 0.1667, 0.3333, 0.4315], ["N", 0.3333, 0.6667, 0.4315], ["N", 0.3333, 0.1667, 0.4315], ["N", 0.5, 0.5, 0.4315], ["N", 0.6667, 0.8333, 0.4315], ["N", 0.5, 0.0, 0.4315], ["N", 0.6667, 0.3333, 0.4315], ["N", 0.8333, 0.6667, 0.4315], ["N", 0.8333, 0.1667, 0.4315], ["Ga", 0.0, 0.5, 0.3885], ["Ga", 0.1667, 0.8333, 0.3885], ["Ga", 0.0, 0.0, 0.3885], ["Ga", 0.1667, 0.3333, 0.3885], ["Ga", 0.3333, 0.6667, 0.3885], ["Ga", 0.3333, 0.1667, 0.3885], ["Ga", 0.5, 0.5, 0.3885], ["Ga", 0.6667, 0.8333, 0.3885], ["Ga", 0.5, 0.0, 0.3885], ["Ga", 0.6667, 0.3333, 0.3885], ["Ga", 0.8333, 0.6667, 0.3885], ["Ga", 0.8333, 0.1667, 0.3885], ["N", 0.1667, 0.6667, 0.3744], ["N", 0.3333, 1.0, 0.3744], ["N", 0.1667, 0.1667, 0.3744], ["N", 0.3333, 0.5, 0.3744], ["N", 0.5, 0.8333, 0.3744], ["N", 0.5, 0.3333, 0.3744], ["N", 0.6667, 0.6667, 0.3744], ["N", 0.8333, 1.0, 0.3744], ["N", 0.6667, 0.1667, 0.3744], ["N", 0.8333, 0.5, 0.3744], ["N", 0.0, 0.8333, 0.3744], ["N", 1.0, 0.3333, 0.3744], ["H", 0.3333, 1.0, 0.352], ["H", 0.1667, 0.1667, 0.352], ["H", 0.3333, 0.5, 0.352], ["H", 0.5, 0.8333, 0.352], ["H", 0.6667, 0.6667, 0.352], ["H", 0.6667, 0.1667, 0.352], ["H", 0.8333, 0.5, 0.352], ["H", 0.0, 0.8333, 0.352], ["H", 1.0, 0.3333, 0.352], ["Ga", 0.013, 0.5073, 0.0024], ["Ga", 0.1704, 0.8375, 0.9979], ["Ga", 0.9962, 0.0052, 0.9974], ["Ga", 0.1701, 0.3362, 0.0017], ["Ga", 0.3398, 0.6729, 0.0009], ["Ga", 0.3264, 0.1615, 0.9987], ["Ga", 0.4968, 0.4992, 0.0012], ["Ga", 0.6683, 0.8357, 0.0004], ["Ga", 0.5101, 0.0033, 0.9992], ["Ga", 0.6572, 0.329, 0.0015], ["Ga", 0.8352, 0.6656, 0.9986], ["Ga", 0.8369, 0.1827, 1.0], ["N", 0.1736, 0.6758, 0.0147], ["N", 0.3385, 0.0013, 0.0129], ["N", 0.1634, 0.166, 0.0137], ["N", 0.334, 0.5038, 0.0153], ["N", 0.5039, 0.8357, 0.0147], ["N", 0.4921, 0.3303, 0.0148], ["N", 0.6698, 0.6671, 0.0136], ["N", 0.8334, 0.0088, 0.013], ["N", 0.6678, 0.1702, 0.0153], ["N", 0.8365, 0.499, 0.0126], ["N", 0.0003, 0.8371, 0.0119], ["N", 0.0058, 0.3389, 0.0154], ["Ga", 0.1683, 0.669, 0.0573], ["Ga", 0.3344, 0.0002, 0.0561], ["Ga", 0.1662, 0.166, 0.0567], ["Ga", 0.3334, 0.5006, 0.0576], ["Ga", 0.5005, 0.8339, 0.0572], ["Ga", 0.4981, 0.3323, 0.0572], ["Ga", 0.6674, 0.6668, 0.0567], ["Ga", 0.8339, 0.0016, 0.0563], ["Ga", 0.6665, 0.1664, 0.0574], ["Ga", 0.8336, 0.5, 0.0566], ["Ga", 0.0003, 0.8343, 0.0558], ["Ga", 0.0004, 0.3334, 0.0578], ["N", 0.0, 0.5, 0.0712], ["N", 0.1667, 0.8333, 0.0712], ["N", 0.0, 0.0, 0.0712], ["N", 0.1667, 0.3333, 0.0712], ["N", 0.3333, 0.6667, 0.0712], ["N", 0.3333, 0.1667, 0.0712], ["N", 0.5, 0.5, 0.0712], ["N", 0.6667, 0.8333, 0.0712], ["N", 0.5, 0.0, 0.0712], ["N", 0.6667, 0.3333, 0.0712], ["N", 0.8333, 0.6667, 0.0712], ["N", 0.8333, 0.1667, 0.0712], ["Ga", 0.0, 0.5, 0.1142], ["Ga", 0.1667, 0.8333, 0.1142], ["Ga", 0.0, 0.0, 0.1142], ["Ga", 0.1667, 0.3333, 0.1142], ["Ga", 0.3333, 0.6667, 0.1142], ["Ga", 0.3333, 0.1667, 0.1142], ["Ga", 0.5, 0.5, 0.1142], ["Ga", 0.6667, 0.8333, 0.1142], ["Ga", 0.5, 0.0, 0.1142], ["Ga", 0.6667, 0.3333, 0.1142], ["Ga", 0.8333, 0.6667, 0.1142], ["Ga", 0.8333, 0.1667, 0.1142], ["N", 0.1667, 0.6667, 0.1283], ["N", 0.3333, 1.0, 0.1283], ["N", 0.1667, 0.1667, 0.1283], ["N", 0.3333, 0.5, 0.1283], ["N", 0.5, 0.8333, 0.1283], ["N", 0.5, 0.3333, 0.1283], ["N", 0.6667, 0.6667, 0.1283], ["N", 0.8333, 1.0, 0.1283], ["N", 0.6667, 0.1667, 0.1283], ["N", 0.8333, 0.5, 0.1283], ["N", 0.0, 0.8333, 0.1283], ["N", 1.0, 0.3333, 0.1283], ["Ga", 0.1667, 0.6667, 0.1713], ["Ga", 0.3333, 1.0, 0.1713], ["Ga", 0.1667, 0.1667, 0.1713], ["Ga", 0.3333, 0.5, 0.1713], ["Ga", 0.5, 0.8333, 0.1713], ["Ga", 0.5, 0.3333, 0.1713], ["Ga", 0.6667, 0.6667, 0.1713], ["Ga", 0.8333, 1.0, 0.1713], ["Ga", 0.6667, 0.1667, 0.1713], ["Ga", 0.8333, 0.5, 0.1713], ["Ga", 0.0, 0.8333, 0.1713], ["Ga", 1.0, 0.3333, 0.1713], ["N", 0.0, 0.5, 0.1854], ["N", 0.1667, 0.8333, 0.1854], ["N", 0.0, 0.0, 0.1854], ["N", 0.1667, 0.3333, 0.1854], ["N", 0.3333, 0.6667, 0.1854], ["N", 0.3333, 0.1667, 0.1854], ["N", 0.5, 0.5, 0.1854], ["N", 0.6667, 0.8333, 0.1854], ["N", 0.5, 0.0, 0.1854], ["N", 0.6667, 0.3333, 0.1854], ["N", 0.8333, 0.6667, 0.1854], ["N", 0.8333, 0.1667, 0.1854], ["Ga", 0.0, 0.5, 0.2284], ["Ga", 0.1667, 0.8333, 0.2284], ["Ga", 0.0, 0.0, 0.2284], ["Ga", 0.1667, 0.3333, 0.2284], ["Ga", 0.3333, 0.6667, 0.2284], ["Ga", 0.3333, 0.1667, 0.2284], ["Ga", 0.5, 0.5, 0.2284], ["Ga", 0.6667, 0.8333, 0.2284], ["Ga", 0.5, 0.0, 0.2284], ["Ga", 0.6667, 0.3333, 0.2284], ["Ga", 0.8333, 0.6667, 0.2284], ["Ga", 0.8333, 0.1667, 0.2284], ["N", 0.1667, 0.6667, 0.2425], ["N", 0.3333, 1.0, 0.2425], ["N", 0.1667, 0.1667, 0.2425], ["N", 0.3333, 0.5, 0.2425], ["N", 0.5, 0.8333, 0.2425], ["N", 0.5, 0.3333, 0.2425], ["N", 0.6667, 0.6667, 0.2425], ["N", 0.8333, 1.0, 0.2425], ["N", 0.6667, 0.1667, 0.2425], ["N", 0.8333, 0.5, 0.2425], ["N", 0.0, 0.8333, 0.2425], ["N", 1.0, 0.3333, 0.2425], ["H", 0.3333, 1.0, 0.2649], ["H", 0.1667, 0.1667, 0.2649], ["H", 0.3333, 0.5, 0.2649], ["H", 0.5, 0.8333, 0.2649], ["H", 0.6667, 0.6667, 0.2649], ["H", 0.6667, 0.1667, 0.2649], ["H", 0.8333, 0.5, 0.2649], ["H", 0.0, 0.8333, 0.2649], ["H", 1.0, 0.3333, 0.2649], ["O", 0.3597, 0.1154, 0.8367], ["O", 0.3399, 0.6654, 0.96], ["Y", 0.4904, 0.2916, 0.8676], ["O", 0.5112, 0.739, 0.7888], ["Y", 0.4642, 0.3133, 0.9351], ["O", 0.6362, 0.3251, 0.9616], ["Y", 0.3167, 0.0148, 0.7473], ["Y", 0.7644, 0.7, 0.7403], ["Y", 0.2013, 0.9308, 0.8634], ["O", 0.9868, 0.9792, 0.6582], ["O", 0.9068, 0.8866, 0.7154], ["Ge", 0.2577, 0.2471, 0.6897], ["O", 0.9798, 0.4706, 0.657], ["O", 0.8571, 0.1759, 0.6593], ["O", 0.1625, 0.7422, 0.8394], ["Y", 0.5002, 0.8443, 0.7468], ["Y", 0.7821, 0.2229, 0.7453], ["O", 0.7298, 0.5839, 0.8367], ["O", 0.289, 0.6559, 0.724], ["Y", 0.1919, 0.4242, 0.7406], ["O", 0.6217, 0.4797, 0.9044], ["Y", 0.2995, 0.7152, 0.8095], ["O", 0.4611, 0.9823, 0.7172], ["O", 0.6763, 0.8162, 0.8461], ["O", 0.4177, 0.3995, 0.8365], ["O", 0.3149, 0.3128, 0.898], ["Y", 0.0048, 0.8452, 0.9316], ["O", 0.9955, 0.2489, 0.7637], ["O", 0.1499, 0.3325, 0.6587], ["O", 0.6687, 0.0197, 0.8941], ["Y", 0.8378, 0.4255, 0.9427], ["O", 0.0273, 0.7366, 0.8932], ["O", 0.793, 0.0534, 0.7261], ["O", 0.2973, 0.1418, 0.9584], ["Y", 0.5046, 0.8454, 0.8696], ["O", 0.804, 0.7912, 0.9022], ["O", 0.8748, 0.4467, 0.8967], ["O", 0.6491, 0.3242, 0.6561], ["O", 0.1334, 0.2525, 0.8277], ["Ge", 0.994, 0.8775, 0.7973], ["O", 0.1752, 0.8252, 0.6557], ["O", 0.366, 0.6257, 0.8485], ["O", 0.3024, 0.8385, 0.7712], ["O", 0.1329, 0.0168, 0.7769], ["O", 0.6704, 0.2891, 0.8464], ["Y", 0.809, 0.6064, 0.8796], ["Y", 0.6512, 0.6565, 0.9365], ["O", 0.8453, 0.6522, 0.658], ["Y", 0.2415, 0.4018, 0.8631], ["O", 0.3316, 0.2071, 0.6585], ["Y", 0.5057, 0.1583, 0.6851], ["Y", 0.8077, 0.9699, 0.6845], ["O", 0.1747, 0.3545, 0.9606], ["O", 0.0929, 0.0078, 0.8959], ["O", 0.6282, 0.0432, 0.7744], ["Y", 0.1085, 0.6736, 0.7471], ["Y", 0.0147, 0.8222, 0.6843], ["O", 0.6569, 0.8014, 0.6569], ["Y", 0.9799, 0.0623, 0.746], ["Ge", 0.0013, 0.3368, 0.6734], ["O", 0.945, 0.157, 0.8996], ["Y", 0.3206, 0.8074, 0.6848], ["O", 0.6764, 0.8339, 0.9601], ["Y", 0.8227, 0.2458, 0.8721], ["Y", 0.6969, 0.9419, 0.8069], ["O", 0.8331, 0.6486, 0.9567], ["Y", 0.1208, 0.614, 0.8796], ["Y", 0.558, 0.1405, 0.8099], ["O", 0.3472, 0.1804, 0.7138], ["O", 0.1732, 0.8444, 0.9574], ["Y", 0.1259, 0.1855, 0.925], ["O", 0.4526, 0.201, 0.7759], ["O", 0.6583, 0.2951, 0.7191], ["O", 0.9842, 0.3743, 0.7101], ["O", 0.3212, 0.3683, 0.7667], ["O", 0.6357, 0.5352, 0.7081], ["O", 0.4886, 0.4922, 0.9612], ["Y", 0.5542, 0.6084, 0.82], ["O", 0.4474, 0.1473, 0.904], ["O", 0.9679, 0.7175, 0.783], ["Y", 0.4974, 0.373, 0.7424], ["O", 0.8484, 0.8859, 0.7817], ["O", 0.3194, 0.8366, 0.8923], ["O", 0.1784, 0.8502, 0.7162], ["O", 0.0371, 0.4194, 0.8526], ["Y", 0.793, 0.4761, 0.689], ["Y", 0.2866, 0.2263, 0.8043], ["O", 0.3494, 0.4188, 0.7043], ["O", 0.8421, 0.2296, 0.9603], ["O", 0.0488, 0.5216, 0.9609], ["O", 0.4848, 0.9883, 0.6572], ["O", 0.6106, 0.7652, 0.7202], ["O", 0.8353, 0.1212, 0.8348], ["O", 0.1009, 0.1877, 0.7086], ["O", 0.3551, 0.6581, 0.6584], ["O", 0.9163, 0.633, 0.722], ["O", 0.139, 0.5331, 0.7805], ["Ge", 0.1974, 0.5146, 0.9465], ["O", 0.0112, 0.9121, 0.8349], ["Y", 0.8903, 0.9741, 0.8691], ["Y", 0.9976, 0.3232, 0.8081], ["Y", 0.7543, 0.0331, 0.9373], ["O", 0.5441, 0.0025, 0.9595], ["O", 0.1946, 0.4987, 0.9087], ["O", 0.4981, 0.9327, 0.829], ["Y", 0.799, 0.5126, 0.8013], ["Y", 0.3726, 0.9666, 0.9323], ["Y", 0.5106, 0.6238, 0.686], ["O", 0.7994, 0.326, 0.7892], ["O", 0.9805, 0.0133, 0.9565], ["O", 0.6478, 0.5364, 0.7759]]}, "definitions": "The barrier for holes is the channel's valence edge less the insulator's, and that for electrons is the insulator's conduction edge less the channel's. By our own rule, the glass's valence edge passes over one filled level for every 20 anions, which in oxides usually puts it 0.2 to 0.7 eV under the highest, and with nitrogen can put it further. Its conduction edge passes over up to as many empty levels that are spread over fewer than ten atoms.", "run_times": ["r²SCAN and HSE06 on the channel's crystal (4 atoms): 11 s on 16 vCPUs (Intel Xeon).", "melt, quench and vibrations of the glass with PET-MAD, 6 runs (102 atoms): 1,871 to 2,414 s each on 4 vCPUs (AMD EPYC).", "r²SCAN relaxation of the glass in the DFT code, 6 runs (102 atoms): 98 to 624 s each on 16 vCPUs (AMD EPYC, Intel Xeon).", "levels of the glass in the DFT code, once with HSE06 and twice with dielectric-dependent PBE0, 6 runs (102 atoms): 243 to 531 s each on 16 vCPUs (AMD EPYC, Intel Xeon).", "melt and quench of the insulator on the channel with PET-MAD, 10 runs (279 atoms): 704 to 1,268 s each on 16 vCPUs (AMD EPYC, Intel Xeon).", "r²SCAN relaxation of the stack in the DFT code, 10 runs (369 atoms): 360 to 1,029 s each on 16 vCPUs (Intel Xeon)."]}